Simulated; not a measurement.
{"formula": "Y8IrS3", "space_group": "P6_3mc", "property": "Mössbauer parameters", "of": {"nucleus": "193Ir"}, "method": {"name": "r²SCAN+rVV10", "program": "dft", "known_error": "In our tests its isomer shifts missed 7 measured ones by 0.12 mm/s on average, of a range of 2.5, but none was in an alloy."}, "notes": ["The parameters are for atoms at rest. They are calculated with harder PAW data than usual. Velocities are for the γ ray of 73 keV.", "The hyperfine field rests on the calculated magnetic order, leaves out its orbital and dipolar parts, which can be as large, and isn't given as a value. It has hardly been tested at this nucleus, and may be several times off.", "The isomer shift is against Ir metal, from the density at the nucleus by a straight line that is fitted to the measured shifts of 7 sites. So few sites make the known error itself unsure, and five of them are complex ions, which we calculated in salts of our own choice. We have compared this nucleus's splitting with measurement in only one oxide, where they agreed.", "Spin–orbit coupling is left out, which can move the gradients at and beside Ir. In our tests it moved some heavy elements' by next to nothing, and Bi's in Bi₂Se₃ by over half.", "The remaining notes are on the crystal's structure and ground state.", "r²SCAN+rVV10 can give a metal moments that are too large, or that the real one lacks, and can choose the wrong order."], "caution": "Some of these results are doubtful; see the notes after them.", "structure": {"cell": {"a": 7.626, "c": 12.822}, "sites": [["Y", "2a", 0, 0, 0], ["Y", "2b", "1/3", "2/3", 0.2365], ["Y", "6c", 0.1618, 0.8382, 0.7437], ["Y", "6c", 0.4994, 0.5006, 0.503], ["Ir", "2b", "1/3", "2/3", 0.629], ["S", "6c", 0.1691, 0.8309, 0.3711]], "relaxed_in": "r²SCAN+rVV10", "starting_structure": "a calculated one from the Alexandria database"}, "values": {"sites": {"Ir": {"isomer_shift_mm_per_s": 3.74, "quadrupole_splitting_mm_per_s": null, "contact_hyperfine_field_T": null}}}, "ground_state": {"method": "r²SCAN+rVV10", "program": "dft", "energy_above_hull_meV_per_atom": 89, "magnetic_order": "ferromagnetic"}, "notes_on_the_results": {"notes": ["At Ir the quadrupole splitting comes out as 0.71 mm/s in size. That isn't given as a value, since a coarser mesh of k-points changes it by 0.53 mm/s.", "At Ir the calculation gives a contact hyperfine field of −0.4 T, counted as positive along the crystal's net spin moment."]}, "run_times": {"this_property": ["r²SCAN+rVV10 single point with electric field gradients, 2 runs (24 atoms, spin-polarised, 800 eV cutoff): 20 min (196 k-points) and 31 min (405 k-points) on 16 vCPUs (Intel Xeon)."]}}